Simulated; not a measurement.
{"formula": "BaAu9Bi2", "space_group": "R-3m", "property": "plasma frequency and Fermi velocity", "method": {"name": "r²SCAN", "program": "The DFT code and BoltzTraP2 26.3.1", "known_error": "In our tests on 28 metals, its plasma frequencies missed the measured ones by 13% in the median and were mostly too high, most of all in the magnets Fe and FeSn, at 1.7 and 2.6 times the measured."}, "notes": ["BoltzTraP2 interpolated the bands from 213 irreducible k-points. The sums over the Fermi surface are at 300 K, without spin–orbit coupling. The plasma frequency is Drude's, unscreened. All electrons are taken to have one mean free path λ, which isn't calculated. Correlations that make electrons heavier are left out."], "values": {"plasma_frequency_eV": 3.43, "rms_fermi_velocity_1e5_m_per_s": 5.53, "resistivity_times_mean_free_path_1e-16_ohm_m2": 24.9, "lowest_plasma_frequency_eV": 3.18, "highest_plasma_frequency_eV": 3.55, "resistivity_times_mean_free_path_along_best_axis_1e-16_ohm_m2": 23.4, "resistivity_times_mean_free_path_along_worst_axis_1e-16_ohm_m2": 28.5}, "structure": {"cell": {"a": 5.725, "c": 27.717}, "sites": [["Ba", "3a", 0, 0, 0], ["Au", "3b", 0, 0, 0.5], ["Au", "6c", 0, 0, 0.3335], ["Au", "18h", 0.1652, 0.8348, 0.2497], ["Bi", "6c", 0, 0, 0.1496]], "relaxed_in": "r²SCAN", "starting_structure": "a calculated one from the Alexandria database"}, "ground_state": {"method": "r²SCAN", "program": "dft", "energy_above_hull_meV_per_atom": 11, "magnetic_order": "none"}, "notes_on_the_results": {"notes": ["The plasma frequency is 3.55 eV in the ab plane and 3.18 along c, with a root mean square of 3.43. On their own k-mesh, these sums have 0.32 states per eV and atom at the Fermi level.", "The resistivity times λ is 23.4 × 10⁻¹⁶ Ω m² in the ab plane and 28.5 along c, with a harmonic mean of 24.9."]}, "run_times": {"this_property": ["r²SCAN single point with band energies (12 atoms, 196 k-points, bands at 35 k-points): 28 s on 4 vCPUs (AMD EPYC).", "r²SCAN single point with band energies, 4 runs (12 atoms, 196 k-points): from 16 s (bands at 98 k-points) to 41 s (bands at 320 k-points) on 16 vCPUs (AMD EPYC), summing to 2.0 min.", "BoltzTraP2, band interpolation and Boltzmann transport, 3 runs (12 atoms, 6 bands): from 4 s (35 irreducible k-points) to 6 s (98 irreducible k-points) on 4 vCPUs (AMD EPYC), summing to 15 s.", "Together these used 34 vCPU-minutes."]}}